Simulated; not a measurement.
{"formula": "Pd8AgSb2", "space_group": "Immm", "property": "orbital make-up of the electronic states", "method": {"name": "r²SCAN, with Löwdin's projections of the states", "program": "our DFT code", "known_error": "In our tests on 61 crystals, our DFT code and VASP agreed within 0.05 eV on a centre and 1 point on a share nine times in ten, but another choice of orbitals often changes a share by 10 to 60% of itself, and typically moves a centre by 0.1 eV, or by 0.3 for an early metal's d and 0.7 for a metal's p."}, "notes": ["Our DFT code projects the states on free atoms' orbitals, made orthogonal by Löwdin's method, and our own script averages over energy, so counts and shares are approximate.", "A shell's centre is the mean energy of the middle 80% of its filled states, over all its element's atoms, and its marks are the means around their 10% and 90% points. Its count includes its share of the bonds, so a formally empty shell has one too.", "Energies are from the Fermi level, and states are counted down to −12 eV, or −17 for Sb 5s and Sb 5p. A shell may have gaps between its marks, so its centre is a mean and needn't be a level. Weight in a distant band can pull a mark far out, and the centre too.", "Densities of states are of both spins, and are converged to about 5%, except beside narrow peaks and in dips. Those at the Fermi level are averaged over about 0.1 eV, so beside a steep edge they take in its tail.", "The rest of the states lies in shells that aren't named, such as most elements' outer s, or in no orbital, as between the atoms. Most metals' empty p shells aren't projected on, so their neighbours' counts and shares take in part of that weight.", "These states are calculated without spin–orbit coupling, which would split Sb 5p."], "structure": {"cell": {"a": 4.168, "b": 7.326, "c": 11.969}, "sites": [["Pd", "4g", 0, 0.294, 0], ["Pd", "4i", 0, 0, 0.1506], ["Pd", "8l", 0, 0.2286, 0.3391], ["Ag", "2b", 0, 0.5, 0.5], ["Sb", "4j", 0.5, 0, 0.315]], "relaxed_in": "r²SCAN", "starting_structure": "a calculated one from the Alexandria database"}, "values": {"filled_shells": {"Pd 4d": {"electrons_per_atom": 9.4, "centre_eV": -2.75, "lower_mark_eV": -4.9, "upper_mark_eV": -1.1}, "Ag 4d": {"electrons_per_atom": 9.8, "centre_eV": -4.25, "lower_mark_eV": -5.3, "upper_mark_eV": -2.0}, "Sb 5s": {"electrons_per_atom": 1.5, "centre_eV": -10.38, "lower_mark_eV": -11.4, "upper_mark_eV": -3.1}, "Sb 5p": {"electrons_per_atom": 3.2, "centre_eV": -4.68, "lower_mark_eV": -6.2, "upper_mark_eV": -1.0}}, "states_at_the_fermi_level_per_eV_per_atom": 0.31, "mean_states_per_eV_per_atom_in_ranges_from_the_fermi_level": {"−1.5 to 0 eV": 1.08, "−0.3 to 0 eV": 0.39, "0 to 0.3 eV": 0.29, "0 to 1.5 eV": 0.35}, "shares_at_the_fermi_level_percent": {"Pd 4d": 54, "Sb 5p": 22, "Sb 5s": 4, "Ag 4d": 2, "the rest": 18}, "states_at_the_fermi_level_per_eV_per_atom_of_its_element": {"Pd 4d": 0.23, "Ag 4d": 0.07, "Sb 5s": 0.073, "Sb 5p": 0.36}}, "ground_state": {"method": "r²SCAN", "program": "our DFT code", "energy_above_hull_meV_per_atom": 11, "magnetic_order": "none"}, "notes_on_the_results": {"notes": ["Within 1.5 eV of the Fermi level the density of states, per eV and atom and averaged over about 0.1 eV, is highest (2.13) at −1.45 eV. Within 1.5 eV of the Fermi level it is lowest (0.28) at +0.30 eV."]}, "run_times": {"this_property": ["Our DFT code, r²SCAN single point with density of states (11 atoms, 9×9×9 k-mesh, 17×17×17 k-mesh for the density of states): 68 s on 16 vCPUs (AMD EPYC)."]}}